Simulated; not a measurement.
{"formula": "Ca2Zn3Bi4", "space_group": "Cmce", "property": "orbital make-up of the electronic states", "method": {"name": "r²SCAN+rVV10, with Löwdin's projections of the states", "program": "our DFT code", "known_error": "In our tests on 61 crystals, our DFT code and VASP agreed within 0.05 eV on a centre and 1 point on a share nine times in ten, but another choice of orbitals often changes a share by 10 to 60% of itself, and typically moves a centre by 0.1 eV, or by 0.3 for an early metal's d and 0.7 for a metal's p."}, "notes": ["Our DFT code projects the states on free atoms' orbitals, made orthogonal by Löwdin's method, and our own script averages over energy, so counts and shares are approximate.", "A shell's centre is the mean energy of the middle 80% of its filled states, over all its element's atoms, and its marks are the means around their 10% and 90% points. Its count includes its share of the bonds, so a formally empty shell has one too.", "In our tests against measurement (in arXiv:1505.05245 and arXiv:2007.11150), r²SCAN put the d states of Zn and Cd 1.6 to 3.2 eV too high.", "Energies are from the Fermi level, and states are counted down to −17 eV. A shell may have gaps between its marks, so its centre is a mean and needn't be a level. Weight in a distant band can pull a mark far out, and the centre too.", "Densities of states are of both spins, and are converged to about 5%, except beside narrow peaks and in dips. Those at the Fermi level are averaged over about 0.1 eV, so beside a steep edge they take in its tail.", "The rest of the states lies in shells that aren't named, such as most elements' outer s, or in no orbital, as between the atoms. Most metals' empty p shells aren't projected on, so their neighbours' counts and shares take in part of that weight.", "The empty d shell of Ca is projected on for the shares, and not for the counts.", "The d shell of Ca is wide enough to take in part of the neighbours' states, so its weight at the Fermi level can be too high.", "These states are calculated without spin–orbit coupling, which would split Bi 6p."], "structure": {"cell": {"a": 6.725, "b": 15.948, "c": 8.695}, "sites": [["Ca", "8f", 0, 0.12, 0.4244], ["Zn", "4a", 0, 0, 0], ["Zn", "8e", 0.25, 0.2785, 0.25], ["Bi", "8e", 0.25, 0.4511, 0.25], ["Bi", "8f", 0, 0.1871, 0.0608]], "relaxed_in": "r²SCAN+rVV10", "starting_structure": "a guess, made by putting other elements into a known structure and scaling its cell"}, "values": {"filled_shells": {"Zn 3d": {"electrons_per_atom": 10.0, "centre_eV": -7.48, "lower_mark_eV": -7.7, "upper_mark_eV": -7.3}, "Bi 6s": {"electrons_per_atom": 1.9, "centre_eV": -10.93, "lower_mark_eV": -12.1, "upper_mark_eV": -6.5}, "Bi 6p": {"electrons_per_atom": 4.3, "centre_eV": -2.49, "lower_mark_eV": -5.4, "upper_mark_eV": -0.5}}, "states_at_the_fermi_level_per_eV_per_atom": 0.33, "mean_states_per_eV_per_atom_in_ranges_from_the_fermi_level": {"−1.5 to 0 eV": 0.5, "−0.3 to 0 eV": 0.45, "0 to 0.3 eV": 0.2, "0 to 1.5 eV": 0.21}, "shares_at_the_fermi_level_percent": {"Bi 6p": 75, "Ca 3d": 11, "Bi 6s": 2, "Zn 3d": 1, "the rest": 11}, "states_at_the_fermi_level_per_eV_per_atom_of_its_element": {"Ca 3d": 0.16, "Zn 3d": 0.012, "Bi 6s": 0.012, "Bi 6p": 0.55}}, "ground_state": {"method": "r²SCAN+rVV10", "program": "our DFT code", "energy_above_hull_meV_per_atom": 90, "magnetic_order": "none"}, "notes_on_the_results": {"notes": ["Within 1.5 eV of the Fermi level the density of states, per eV and atom and averaged over about 0.1 eV, is highest (0.63) at −1.20 eV. Within 1.5 eV of the Fermi level it is lowest (0.10) at +0.85 eV."]}, "run_times": {"this_property": ["Our DFT code, r²SCAN+rVV10 single point with density of states, 2 runs (18 atoms, 144 k-points, 968-point k-mesh for the density of states): 60 to 67 s each on 16 vCPUs (AMD EPYC).", "Of these, the runs added for the analysis of the shells (methods run: r²SCAN+rVV10) used 18 vCPU-minutes.", "Of these, the runs added for the analysis of the Fermi level (methods run: r²SCAN+rVV10) used 16 vCPU-minutes.", "A calculation may also rest on runs that weren't added for it."]}}